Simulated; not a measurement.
{"formula": "NdOCl", "space_group": "P4/nmm", "property": "point defect", "of": {"defect": "O vacancy"}, "method": {"name": "HSE06 supercell at one k-point, with the atoms held where r²SCAN left them after a search in PBEsol, and corrected for its size", "program": "VASP 6.6.1, with our DFT code for the band gap and the permittivities, and pydefect 0.10.1 for the correction", "known_error": "Seven anion vacancies' levels were 0.5 eV from measured ones on average."}, "notes": ["Charges from +2 to 0 were calculated, in a supercell of 48 atoms whose images lie 10.6 Å apart. There, at one mean-value k-point, away from Γ, VASP relaxed six defect structures with PBEsol, and then, with r²SCAN, the best at each charge that the defect held. A relaxation stops, often at its first step in the second functional, once it is predicted to gain under 4 meV more in the first or 8 meV in the second, and that gain is counted. One that runs out of steps may have up to 50 meV left. The size correction (after Kumagai and Oba) uses a static permittivity of 10.1 to 15.4 by axis.", "The remaining notes are on the crystal's structure and ground state.", "Nd is calculated as trivalent, with its 4f electrons held in the core, so their moment and levels are left out. Its PAW file is pslibrary's, regenerated with an added f projector that was set by agreement with VASP.", "The gap in r²SCAN is usually too narrow, but the 4f levels that are left out, above all Pr's and Tb's, can really lie inside a wide gap, and make the real one narrower still."], "caution": "Some of these results are doubtful; see the notes after them.", "values": {"host_band_gap_eV": 6.07, "stable_charges": [2, 1, 0], "further_charges_may_be_stable": true, "transition_levels": [{"charges": "+2/+1", "above_valence_band_eV": 3.22, "below_conduction_band_eV": 2.84}, {"charges": "+1/0", "above_valence_band_eV": 4.15, "below_conduction_band_eV": 1.92}]}, "structure": {"origin_choice": 2, "cell": {"a": 4.051, "c": 6.805}, "sites": [["Nd", "2c", 0.25, 0.25, 0.1739], ["O", "2a", 0.75, 0.25, 0], ["Cl", "2c", 0.25, 0.25, 0.6284]], "relaxed_in": "r²SCAN", "starting_structure": "a measured one from the Crystallography Open Database"}, "ground_state": {"method": "r²SCAN", "program": "our DFT code", "energy_above_hull_meV_per_atom": 0, "magnetic_order_without_4f_moments": "none"}, "notes_on_the_results": {"notes": ["VASP then ran HSE06 on three of the defect's structures and on the perfect cell, with the atoms held. Those are the states that were stable in r²SCAN or might become so, and the hybrid hasn't tested any other charge. The valence-band top is the perfect cell's highest level, moved by r²SCAN's step from its k-point to the true top, and the gap of 6.1 eV is HSE06's by our DFT code. The 4f electrons of Nd are held in the core, so any band edge, level or trapping that they would bring is left out.", "As the Fermi level rises through the gap, the defect's charge goes from +2 to +1, then 0. (+2/+1) lies 3.22 eV above the valence-band top and 2.84 eV below the conduction-band bottom. (+1/0) lies 4.15 eV above the valence-band top and 1.92 eV below the conduction-band bottom. No negative state was found to be stable in the gap.", "Counting from the valence-band top, the study from r²SCAN's energies, in the same gap, has (+2/+1) at 3.20 eV; (+1/0) at 4.20 eV.", "At a charge of +2, its 4 nearest Nd (at first 2.35 Å away) move about 0.25 Å outwards. At a charge of +1, with one unpaired electron and 89% of the atoms' spin on four Nd, its 4 nearest Nd (at first 2.35 Å away) move about 0.1 Å outwards. At a charge of 0, its 4 nearest Nd (at first 2.35 Å away) move about 0.05 Å outwards.", "No run was made at a negative charge, since the search stops where PBEsol shows no level of the defect's own for more electrons, so such a state isn't ruled out.", "HSE06 often makes so wide a gap too narrow, by a few tenths of an eV or, in the widest, by over 2 eV, so levels may lie further from one edge or both than is given, and one just inside the true gap may be missed."]}, "run_times": {"this_property": ["Our DFT code, r²SCAN single point (6 atoms, 96 k-points): 6 s on 4 vCPUs (AMD EPYC).", "Our DFT code, HSE06 single point with band energies (6 atoms, 75 k-points, bands at 5 k-points): 35 s on 16 vCPUs (AMD EPYC).", "Our DFT code, r²SCAN single point with band energies (6 atoms, 245 k-points, bands at 4 k-points): 8 s on 4 vCPUs (AMD EPYC).", "Our DFT code, r²SCAN DFPT Γ-point phonons, permittivity and Born charges with their ground state (6 atoms, 96 k-points, 384-point k-mesh for the field's response in a reduced basis, 864-point k-mesh for the sum of the electric susceptibility): 1.7 min on 4 vCPUs (Intel Xeon 6975P-C).", "pydefect, finite-size charge corrections, 8 runs: 2 to 3 s each on 4 vCPUs, summing to 17 s.", "Its runs, timed or not, include those on the perfect crystal, and the semilocal search for the defect's structures."]}}